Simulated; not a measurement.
{"formula": "CuSH", "space_group": "P2_1", "property": "Bader charges", "method": {"name": "r²SCAN+rVV10, with Bader's analysis of the density", "program": "our DFT code", "known_error": "In our tests on over 100 crystals, our DFT code's and VASP's mean charges of an element differed by 0.01 e in the median, and by about 0.3 e at most, in perchlorates, where our DFT code's match a calculation with all the electrons."}, "notes": ["A Bader charge is not an oxidation state: in a salt it's usually smaller, and in an alloy it also counts how the atoms share the space.", "Our own script averages the atoms' charges, and gives any maximum of the density on a bond between two like atoms of a non-metal or metalloid to those atoms.", "The remaining notes are on the crystal's structure and ground state.", "r²SCAN+rVV10 puts Cu's and Ag's filled d levels too high, so such a compound's gap is typically 0.6 to 1.1 eV too narrow, and can close."], "structure": {"cell": {"a": 4.009, "b": 4.12, "c": 5.14, "beta": 94.82}, "sites": [["Cu", "2a", 0.1889, 0, 0.0912], ["H", "2a", 0.2394, 0.843, 0.5504], ["S", "2a", 0.286, 0.6476, 0.7646]], "relaxed_in": "r²SCAN+rVV10", "starting_structure": "a calculated one from the Alexandria database"}, "values": {"mean_charges_e": {"Cu": 0.47, "H": 0.02, "S": -0.49}, "mean_basin_volumes_Å3": {"Cu": 14.3, "H": 5.6, "S": 22.4}}, "ground_state": {"method": "r²SCAN+rVV10", "program": "our DFT code", "energy_above_hull_meV_per_atom": 34, "magnetic_order": "none"}, "notes_on_the_results": {"notes": ["The remaining notes are on the crystal's structure and ground state.", "Another structure of this formula, one from our own calculations in space group P2_12_12_1, lies 29 meV per atom below the crystal."]}, "run_times": {"this_property": ["Our DFT code, r²SCAN+rVV10 single point with Bader charges (6 atoms, 432 k-points): 38 s on 4 vCPUs (Intel Xeon)."]}}